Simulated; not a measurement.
{"formula": "GaSe", "space_group": "C2/m", "property": "band gap", "method": {"name": "HSE06, without phonons or spin–orbit coupling, but for the values that name the coupling", "program": "dft", "known_error": "In our tests on 150 semiconductors to which it gave 1 to 4 eV, HSE06 missed the measured gap by 0.3 eV on average, and was up to about 1 eV too narrow in ionic ones."}, "notes": ["Coordinates of k are in the reciprocal axes of the conventional cell."], "values": {"band_gap_eV": 2.16, "gap_type": "direct", "valence_top_at": "zone-boundary point k = (1, 0, −0.5)", "conduction_bottom_at": "zone-boundary point k = (1, 0, −0.5)", "least_direct_gap_eV": 2.16, "band_gap_with_spin_orbit_eV": 2.15}, "measured": ["Measured on GaSe (phase not stated): band gap 2.05 eV (298 K).", "Measured on GaSe (phase not stated): band gap 2.0 eV.", "Measured on GaSe (mixed γ-ε): smallest direct gap 2.13 eV (single crystal, 1.5 K, at zone centre, mixed γ-ε stacking, exciton series fit).", "Measured on GaSe (ε, P-6m2): smallest direct gap 2.03 eV (single crystal, optical absorption).", "Measured on GaSe (phase not stated): smallest direct gap 2.13 eV (single crystal, 10 K, direct, at zone centre, n=1 exciton energy plus binding energy, excitonic reflection spectrum)."], "structure": {"cell": {"a": 16.601, "b": 3.757, "c": 9.818, "beta": 104.74}, "sites": [["Ga", "4i", 0.0665, 0, 0.0876], ["Ga", "4i", 0.2539, 0, 0.699], ["Ga", "4i", 0.3623, 0, 0.5754], ["Se", "4i", 0.0441, 0, 0.3296], ["Se", "4i", 0.3438, 0, 0.3202], ["Se", "4i", 0.3423, 0, 0.9418]], "relaxed_in": "r²SCAN+rVV10", "starting_structure": "a calculated one from the Alexandria database"}, "ground_state": {"method": "r²SCAN+rVV10", "program": "dft", "energy_above_hull_meV_per_atom": 17, "band_gap_eV": 1.7, "magnetic_order": "none"}, "notes_on_the_results": {"notes": ["The gap with spin–orbit coupling is HSE06's, less the 0.01 eV that the coupling takes from the gap in r²SCAN on this structure.", "The remaining notes are on the crystal's structure and ground state.", "The crystal lies 17 meV per atom above another structure of this formula, a measured one (COD 2105478) in space group P-6m2."]}, "run_times": {"this_property": ["HSE06 single point with band energies (12 atoms, 36 k-points, bands at 4 k-points): 35 s on 16 vCPUs (AMD EPYC).", "r²SCAN single point, 2 runs (12 atoms): 20 s (36 k-points) and 36 s (144 k-points) on 4 vCPUs (AMD EPYC).", "r²SCAN single point with band energies (12 atoms, 36 k-points, bands at 61 k-points): 8 s on 16 vCPUs (AMD EPYC).", "r²SCAN single point with band energies (12 atoms, 36 k-points, bands at 5 k-points): 16 s on 4 vCPUs (AMD EPYC).", "r²SCAN+SOC single point with band energies (12 atoms, 36 k-points, with a search for the band edges over many further k-points): 15 s on 16 vCPUs (AMD EPYC).", "Together these used 20 vCPU-minutes.", "Of these, the runs added for a study of the band edges with spin–orbit coupling (methods run: r²SCAN, r²SCAN+SOC) used 11 vCPU-minutes.", "A calculation may also rest on runs that weren't added for it."]}}